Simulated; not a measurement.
{"formula": "Sc2Pt4ZnSi3", "space_group": "P-4m2", "property": "orbital make-up of the electronic states", "method": {"name": "r²SCAN, with Löwdin's projections of the states", "program": "our DFT code", "known_error": "In our tests on 61 crystals, our DFT code and VASP agreed within 0.05 eV on a centre and 1 point on a share nine times in ten, but another choice of orbitals often changes a share by 10 to 60% of itself, and typically moves a centre by 0.1 eV, or by 0.3 for an early metal's d and 0.7 for a metal's p."}, "notes": ["Our DFT code projects the states on free atoms' orbitals, made orthogonal by Löwdin's method, and our own script averages over energy, so counts and shares are approximate.", "A shell's centre is the mean energy of the middle 80% of its filled states, over all its element's atoms, and its marks are the means around their 10% and 90% points. Its count includes its share of the bonds, so a formally empty shell has one too.", "In our tests against measurement (in arXiv:1505.05245 and arXiv:2007.11150), r²SCAN put the d states of Zn and Cd 1.6 to 3.2 eV too high.", "Energies are from the Fermi level, and states are counted down to −12 eV, or −17 for Sc 3d, Zn 3d and Si 3p. A shell may have gaps between its marks, so its centre is a mean and needn't be a level. Weight in a distant band can pull a mark far out, and the centre too.", "Densities of states are of both spins, and are converged to about 5%, except beside narrow peaks and in dips. Those at the Fermi level are averaged over about 0.1 eV, so beside a steep edge they take in its tail.", "The rest of the states lies in shells that aren't named, such as most elements' outer s, or in no orbital, as between the atoms. Most metals' empty p shells aren't projected on, so their neighbours' counts and shares take in part of that weight.", "The d shell of Sc is wide enough to take in part of the neighbours' states, so its weight in the filled states and at the Fermi level can be too high.", "These states are calculated without spin–orbit coupling, which would split Pt 5d."], "structure": {"cell": {"a": 3.963, "c": 10.434}, "sites": [["Sc", "2g", 0, 0.5, 0.2508], ["Pt", "1a", 0, 0, 0], ["Pt", "1b", 0.5, 0.5, 0], ["Pt", "2g", 0, 0.5, 0.6441], ["Zn", "1c", 0.5, 0.5, 0.5], ["Si", "1d", 0, 0, 0.5], ["Si", "2g", 0, 0.5, 0.8622]], "relaxed_in": "r²SCAN", "starting_structure": "a calculated one from the Alexandria database"}, "values": {"filled_shells": {"Sc 3d": {"electrons_per_atom": 1.8, "centre_eV": -2.28, "lower_mark_eV": -6.6, "upper_mark_eV": -0.3}, "Pt 5d": {"electrons_per_atom": 9.0, "centre_eV": -4.59, "lower_mark_eV": -6.9, "upper_mark_eV": -2.5}, "Zn 3d": {"electrons_per_atom": 9.9, "centre_eV": -7.57, "lower_mark_eV": -7.8, "upper_mark_eV": -6.2}, "Si 3p": {"electrons_per_atom": 3.1, "centre_eV": -4.43, "lower_mark_eV": -7.5, "upper_mark_eV": -0.8}}, "states_at_the_fermi_level_per_eV_per_atom": 0.58, "mean_states_per_eV_per_atom_in_ranges_from_the_fermi_level": {"−1.5 to 0 eV": 0.43, "−0.3 to 0 eV": 0.42, "0 to 0.3 eV": 0.63, "0 to 1.5 eV": 0.49}, "shares_at_the_fermi_level_percent": {"Pt 5d": 33, "Sc 3d": 31, "Si 3p": 21, "the rest": 15}, "states_at_the_fermi_level_per_eV_per_atom_of_its_element": {"Sc 3d": 0.9, "Pt 5d": 0.47, "Zn 3d": 0.017, "Si 3p": 0.4}}, "ground_state": {"method": "r²SCAN", "program": "our DFT code", "energy_above_hull_meV_per_atom": 90, "magnetic_order": "none"}, "notes_on_the_results": {"notes": ["Within 1.5 eV of the Fermi level the density of states, per eV and atom and averaged over about 0.1 eV, is highest (0.64) at +0.10 eV. Within 1.5 eV of the Fermi level it is lowest (0.33) at +0.75 eV."]}, "run_times": {"this_property": ["Our DFT code, r²SCAN single point with density of states (10 atoms, 324 k-points, 2,023-point k-mesh for the density of states): 21 s on 16 vCPUs (Intel Xeon)."]}}